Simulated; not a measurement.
{"formula": "Cs6Cr2O7", "space_group": "P2_1/c", "property": "infrared spectrum", "method": {"name": "r²SCAN+U (U = 1 eV on Cr), from the harmonic vibrations at Γ and the Born charges, with those charges from Berry phases, and with the electronic permittivity in HSE06", "program": "dft", "known_error": "In our tests of r²SCAN on 200 measured infrared and Raman lines of 41 crystals, half of the frequencies were within 1.6% and nine in ten within 7%, soft ones worst, but no intensity was compared with a measurement; none of those tests was on a magnet."}, "notes": ["In our tests HSE06's electronic permittivity was 5% below the measured one in MnO, and 7 to 25% below PBEsol+U's in four oxides.", "By symmetry, the optical modes are 21Ag + 21Bg, seen in Raman spectra alone; and 23Au + 22Bu, seen in infrared spectra alone.", "Only a few kinds of bond are examined in naming a mode's motion, so it may also stretch others.", "The lines are at their harmonic, transverse frequencies. Stability away from Γ wasn't calculated. Intensities are areas, averaged over directions and for a mole of the formula as it's written. A relative one has the largest as 100, and is null where symmetry forbids the line. Brackets give the direction of the field that is absorbed. Only the main shares of the kinetic energy are given.", "The remaining notes are on the crystal's structure and ground state.", "In our tests on oxides, the gap in r²SCAN with a U missed measured ones by 0.5 eV on average, and was about as often too wide as too narrow.", "r²SCAN+U can choose the wrong magnetic order, or give one to a crystal that really has none."], "caution": "Some of these results are doubtful; see the notes after them.", "structure": {"cell": {"a": 7.238, "b": 9.807, "c": 12.167, "beta": 125.62}, "sites": [["Cs", "4e", 0.0993, 0.215, 0.2204], ["Cs", "4e", 0.2967, 0.5263, 0.0494], ["Cs", "4e", 0.4595, 0.145, 0.0846], ["Cr", "4e", 0.1719, 0.6331, 0.6274], ["O", "2a", 0, 0, 0], ["O", "4e", 0.0012, 0.7189, 0.0687], ["O", "4e", 0.2313, 0.5828, 0.7835], ["O", "4e", 0.4228, 0.6598, 0.6386]], "relaxed_in": "r²SCAN+U (U = 1 eV on Cr)", "starting_structure": "a calculated one from the Materials Project"}, "values": {"infrared_active_lines": 45, "strongest_line_cm-1": 662, "its_intensity_km_per_mol": 1953, "total_intensity_km_per_mol": 8485, "highest_polar_longitudinal_frequency_cm-1": 795, "lines": [{"frequency_cm-1": 31, "symmetry": "Au (∥ b)", "relative_intensity": 0, "raman_active": false, "kinetic_energy": "Cs 96%"}, {"frequency_cm-1": 38, "symmetry": "Bu (⊥ b)", "relative_intensity": 0, "raman_active": false, "kinetic_energy": "Cs 97%"}, {"frequency_cm-1": 39, "symmetry": "Bg", "relative_intensity": null, "raman_active": true, "kinetic_energy": "Cs 98%"}, {"frequency_cm-1": 40, "symmetry": "Ag", "relative_intensity": null, "raman_active": true, "kinetic_energy": "Cs 93%"}, {"frequency_cm-1": 43, "symmetry": "Au (∥ b)", "relative_intensity": 0, "raman_active": false, "kinetic_energy": "Cs 95%"}, {"frequency_cm-1": 43, "symmetry": "Ag", "relative_intensity": null, "raman_active": true, "kinetic_energy": "Cs 92%"}, {"frequency_cm-1": 45, "symmetry": "Bg", "relative_intensity": null, "raman_active": true, "kinetic_energy": "Cs 95%"}, {"frequency_cm-1": 45, "symmetry": "Bu (⊥ b)", "relative_intensity": 2, "raman_active": false, "kinetic_energy": "Cs 81%, O 15%"}, {"frequency_cm-1": 53, "symmetry": "Au (∥ b)", "relative_intensity": 0, "raman_active": false, "kinetic_energy": "Cs 98%"}, {"frequency_cm-1": 54, "symmetry": "Ag", "relative_intensity": null, "raman_active": true, "kinetic_energy": "Cs 97%"}, {"frequency_cm-1": 54, "symmetry": "Au (∥ b)", "relative_intensity": 0, "raman_active": false, "kinetic_energy": "Cs 80%, O 18%"}, {"frequency_cm-1": 57, "symmetry": "Bu (⊥ b)", "relative_intensity": 2, "raman_active": false, "kinetic_energy": "Cs 88%"}, {"frequency_cm-1": 57, "symmetry": "Bg", "relative_intensity": null, "raman_active": true, "kinetic_energy": "Cs 95%"}, {"frequency_cm-1": 59, "symmetry": "Au (∥ b)", "relative_intensity": 0, "raman_active": false, "kinetic_energy": "Cs 96%"}, {"frequency_cm-1": 61, "symmetry": "Bu (⊥ b)", "relative_intensity": 3, "raman_active": false, "kinetic_energy": "Cs 84%"}, {"frequency_cm-1": 61, "symmetry": "Bg", "relative_intensity": null, "raman_active": true, "kinetic_energy": "Cs 92%"}, {"frequency_cm-1": 61, "symmetry": "Ag", "relative_intensity": null, "raman_active": true, "kinetic_energy": "Cs 92%"}, {"frequency_cm-1": 66, "symmetry": "Ag", "relative_intensity": null, "raman_active": true, "kinetic_energy": "Cs 95%"}, {"frequency_cm-1": 67, "symmetry": "Bu (⊥ b)", "relative_intensity": 1, "raman_active": false, "kinetic_energy": "Cs 80%"}, {"frequency_cm-1": 67, "symmetry": "Au (∥ b)", "relative_intensity": 0, "raman_active": false, "kinetic_energy": "Cs 92%"}, {"frequency_cm-1": 68, "symmetry": "Bg", "relative_intensity": null, "raman_active": true, "kinetic_energy": "Cs 90%"}, {"frequency_cm-1": 70, "symmetry": "Ag", "relative_intensity": null, "raman_active": true, "kinetic_energy": "Cs 95%"}, {"frequency_cm-1": 73, "symmetry": "Ag", "relative_intensity": null, "raman_active": true, "kinetic_energy": "Cs 92%"}, {"frequency_cm-1": 74, "symmetry": "Bg", "relative_intensity": null, "raman_active": true, "kinetic_energy": "Cs 90%"}, {"frequency_cm-1": 75, "symmetry": "Au (∥ b)", "relative_intensity": 1, "raman_active": false, "kinetic_energy": "Cs 84%"}, {"frequency_cm-1": 78, "symmetry": "Bu (⊥ b)", "relative_intensity": 0, "raman_active": false, "kinetic_energy": "Cs 89%"}, {"frequency_cm-1": 78, "symmetry": "Bg", "relative_intensity": null, "raman_active": true, "kinetic_energy": "Cs 95%"}, {"frequency_cm-1": 80, "symmetry": "Ag", "relative_intensity": null, "raman_active": true, "kinetic_energy": "Cs 82%"}, {"frequency_cm-1": 87, "symmetry": "Bg", "relative_intensity": null, "raman_active": true, "kinetic_energy": "Cs 99%"}, {"frequency_cm-1": 88, "symmetry": "Bu (⊥ b)", "relative_intensity": 0, "raman_active": false, "kinetic_energy": "Cs 81%, O 18%"}, {"frequency_cm-1": 88, "symmetry": "Au (∥ b)", "relative_intensity": 0, "raman_active": false, "kinetic_energy": "Cs 82%"}, {"frequency_cm-1": 89, "symmetry": "Ag", "relative_intensity": null, "raman_active": true, "kinetic_energy": "Cs 90%"}, {"frequency_cm-1": 90, "symmetry": "Bu (⊥ b)", "relative_intensity": 5, "raman_active": false, "kinetic_energy": "Cs 54%, O 38%"}, {"frequency_cm-1": 92, "symmetry": "Au (∥ b)", "relative_intensity": 0, "raman_active": false, "kinetic_energy": "O 71%, Cs 22%", "motion": "bends Cr₂O₇ groups"}, {"frequency_cm-1": 100, "symmetry": "Bg", "relative_intensity": null, "raman_active": true, "kinetic_energy": "Cs 87%"}, {"frequency_cm-1": 102, "symmetry": "Ag", "relative_intensity": null, "raman_active": true, "kinetic_energy": "O 58%, Cs 29%", "motion": "turns Cr₂O₇ groups"}, {"frequency_cm-1": 106, "symmetry": "Bu (⊥ b)", "relative_intensity": 11, "raman_active": false, "kinetic_energy": "O 47%, Cs 36%, Cr 18%"}, {"frequency_cm-1": 106, "symmetry": "Au (∥ b)", "relative_intensity": 0, "raman_active": false, "kinetic_energy": "O 49%, Cr 33%, Cs 18%", "motion": "shifts Cr₂O₇ groups"}, {"frequency_cm-1": 107, "symmetry": "Bg", "relative_intensity": null, "raman_active": true, "kinetic_energy": "O 54%, Cs 33%", "motion": "turns Cr₂O₇ groups"}, {"frequency_cm-1": 113, "symmetry": "Au (∥ b)", "relative_intensity": 16, "raman_active": false, "kinetic_energy": "O 45%, Cr 32%, Cs 23%", "motion": "shifts Cr₂O₇ groups"}, {"frequency_cm-1": 114, "symmetry": "Bu (⊥ b)", "relative_intensity": 0, "raman_active": false, "kinetic_energy": "O 59%, Cr 25%, Cs 16%"}, {"frequency_cm-1": 121, "symmetry": "Bu (⊥ b)", "relative_intensity": 14, "raman_active": false, "kinetic_energy": "O 56%, Cr 23%, Cs 21%"}, {"frequency_cm-1": 123, "symmetry": "Ag", "relative_intensity": null, "raman_active": true, "kinetic_energy": "O 52%, Cr 25%, Cs 23%", "motion": "turns Cr₂O₇ groups"}, {"frequency_cm-1": 125, "symmetry": "Au (∥ b)", "relative_intensity": 3, "raman_active": false, "kinetic_energy": "O 60%, Cr 24%, Cs 16%"}, {"frequency_cm-1": 129, "symmetry": "Bg", "relative_intensity": null, "raman_active": true, "kinetic_energy": "O 53%, Cr 25%, Cs 21%", "motion": "turns Cr₂O₇ groups"}, {"frequency_cm-1": 133, "symmetry": "Au (∥ b)", "relative_intensity": 2, "raman_active": false, "kinetic_energy": "O 83%", "motion": "bends Cr₂O₇ groups"}, {"frequency_cm-1": 134, "symmetry": "Bu (⊥ b)", "relative_intensity": 4, "raman_active": false, "kinetic_energy": "O 76%, Cr 17%", "motion": "bends Cr₂O₇ groups"}, {"frequency_cm-1": 148, "symmetry": "Ag", "relative_intensity": null, "raman_active": true, "kinetic_energy": "O 76%, Cs 16%", "motion": "turns Cr₂O₇ groups"}, {"frequency_cm-1": 158, "symmetry": "Bg", "relative_intensity": null, "raman_active": true, "kinetic_energy": "O 88%", "motion": "turns Cr₂O₇ groups"}, {"frequency_cm-1": 161, "symmetry": "Bu (⊥ b)", "relative_intensity": 3, "raman_active": false, "kinetic_energy": "O 86%", "motion": "bends Cr₂O₇ groups"}, {"frequency_cm-1": 161, "symmetry": "Au (∥ b)", "relative_intensity": 3, "raman_active": false, "kinetic_energy": "O 84%", "motion": "bends Cr₂O₇ groups"}, {"frequency_cm-1": 191, "symmetry": "Ag", "relative_intensity": null, "raman_active": true, "kinetic_energy": "O 81%, Cr 18%", "motion": "bends Cr₂O₇ groups"}, {"frequency_cm-1": 199, "symmetry": "Bg", "relative_intensity": null, "raman_active": true, "kinetic_energy": "O 82%, Cr 17%", "motion": "bends Cr₂O₇ groups"}, {"frequency_cm-1": 204, "symmetry": "Ag", "relative_intensity": null, "raman_active": true, "kinetic_energy": "O 84%", "motion": "bends Cr₂O₇ groups"}, {"frequency_cm-1": 213, "symmetry": "Ag", "relative_intensity": null, "raman_active": true, "kinetic_energy": "O 84%", "motion": "bends Cr₂O₇ groups"}, {"frequency_cm-1": 213, "symmetry": "Bg", "relative_intensity": null, "raman_active": true, "kinetic_energy": "O 72%, Cr 28%", "motion": "bends Cr₂O₇ groups"}, {"frequency_cm-1": 234, "symmetry": "Bg", "relative_intensity": null, "raman_active": true, "kinetic_energy": "O 71%, Cr 28%", "motion": "bends Cr₂O₇ groups"}, {"frequency_cm-1": 251, "symmetry": "Bu (⊥ b)", "relative_intensity": 0, "raman_active": false, "kinetic_energy": "O 97%", "motion": "bends Cr₂O₇ groups"}, {"frequency_cm-1": 251, "symmetry": "Au (∥ b)", "relative_intensity": 0, "raman_active": false, "kinetic_energy": "O 93%", "motion": "bends Cr₂O₇ groups"}, {"frequency_cm-1": 263, "symmetry": "Au (∥ b)", "relative_intensity": 1, "raman_active": false, "kinetic_energy": "O 98%", "motion": "bends Cr₂O₇ groups"}, {"frequency_cm-1": 267, "symmetry": "Bu (⊥ b)", "relative_intensity": 2, "raman_active": false, "kinetic_energy": "O 95%", "motion": "bends Cr₂O₇ groups"}, {"frequency_cm-1": 299, "symmetry": "Bu (⊥ b)", "relative_intensity": 13, "raman_active": false, "kinetic_energy": "O 69%, Cr 31%", "motion": "bends Cr₂O₇ groups"}, {"frequency_cm-1": 301, "symmetry": "Au (∥ b)", "relative_intensity": 16, "raman_active": false, "kinetic_energy": "O 71%, Cr 29%", "motion": "bends Cr₂O₇ groups"}, {"frequency_cm-1": 301, "symmetry": "Ag", "relative_intensity": null, "raman_active": true, "kinetic_energy": "O 81%, Cr 19%", "motion": "bends Cr₂O₇ groups"}, {"frequency_cm-1": 305, "symmetry": "Bg", "relative_intensity": null, "raman_active": true, "kinetic_energy": "O 86%", "motion": "bends Cr₂O₇ groups"}, {"frequency_cm-1": 317, "symmetry": "Bu (⊥ b)", "relative_intensity": 6, "raman_active": false, "kinetic_energy": "O 81%, Cr 19%", "motion": "bends Cr₂O₇ groups"}, {"frequency_cm-1": 320, "symmetry": "Au (∥ b)", "relative_intensity": 0, "raman_active": false, "kinetic_energy": "O 78%, Cr 21%", "motion": "bends Cr₂O₇ groups"}, {"frequency_cm-1": 322, "symmetry": "Ag", "relative_intensity": null, "raman_active": true, "kinetic_energy": "O 83%, Cr 17%", "motion": "bends Cr₂O₇ groups"}, {"frequency_cm-1": 326, "symmetry": "Bg", "relative_intensity": null, "raman_active": true, "kinetic_energy": "O 85%", "motion": "bends Cr₂O₇ groups"}, {"frequency_cm-1": 337, "symmetry": "Bu (⊥ b)", "relative_intensity": 4, "raman_active": false, "kinetic_energy": "O 81%, Cr 18%", "motion": "bends Cr₂O₇ groups"}, {"frequency_cm-1": 339, "symmetry": "Au (∥ b)", "relative_intensity": 0, "raman_active": false, "kinetic_energy": "O 85%", "motion": "bends Cr₂O₇ groups"}, {"frequency_cm-1": 384, "symmetry": "Ag", "relative_intensity": null, "raman_active": true, "kinetic_energy": "Cr 73%, O 26%", "motion": "stretches Cr–O symmetrically"}, {"frequency_cm-1": 399, "symmetry": "Bg", "relative_intensity": null, "raman_active": true, "kinetic_energy": "Cr 64%, O 36%", "motion": "stretches Cr–O symmetrically"}, {"frequency_cm-1": 659, "symmetry": "Ag", "relative_intensity": null, "raman_active": true, "kinetic_energy": "O 68%, Cr 32%", "motion": "stretches Cr–O antisymmetrically"}, {"frequency_cm-1": 661, "symmetry": "Au (∥ b)", "relative_intensity": 83, "raman_active": false, "kinetic_energy": "O 74%, Cr 26%", "motion": "stretches Cr–O"}, {"frequency_cm-1": 662, "symmetry": "Ag", "relative_intensity": null, "raman_active": true, "kinetic_energy": "O 68%, Cr 32%", "motion": "stretches Cr–O antisymmetrically"}, {"frequency_cm-1": 662, "symmetry": "Bu (⊥ b)", "relative_intensity": 100, "raman_active": false, "kinetic_energy": "O 69%, Cr 31%", "motion": "stretches Cr–O antisymmetrically"}, {"frequency_cm-1": 663, "symmetry": "Bg", "relative_intensity": null, "raman_active": true, "kinetic_energy": "O 68%, Cr 32%", "motion": "stretches Cr–O antisymmetrically"}, {"frequency_cm-1": 668, "symmetry": "Au (∥ b)", "relative_intensity": 11, "raman_active": false, "kinetic_energy": "O 69%, Cr 31%", "motion": "stretches Cr–O antisymmetrically"}, {"frequency_cm-1": 673, "symmetry": "Bu (⊥ b)", "relative_intensity": 79, "raman_active": false, "kinetic_energy": "O 68%, Cr 31%", "motion": "stretches Cr–O antisymmetrically"}, {"frequency_cm-1": 675, "symmetry": "Bu (⊥ b)", "relative_intensity": 33, "raman_active": false, "kinetic_energy": "O 83%, Cr 17%", "motion": "stretches Cr–O"}, {"frequency_cm-1": 682, "symmetry": "Au (∥ b)", "relative_intensity": 0, "raman_active": false, "kinetic_energy": "O 77%, Cr 23%", "motion": "stretches Cr–O"}, {"frequency_cm-1": 712, "symmetry": "Bg", "relative_intensity": null, "raman_active": true, "kinetic_energy": "O 71%, Cr 29%", "motion": "stretches Cr–O antisymmetrically"}, {"frequency_cm-1": 748, "symmetry": "Bg", "relative_intensity": null, "raman_active": true, "kinetic_energy": "O 91%", "motion": "stretches Cr–O symmetrically"}, {"frequency_cm-1": 748, "symmetry": "Ag", "relative_intensity": null, "raman_active": true, "kinetic_energy": "O 91%", "motion": "stretches Cr–O symmetrically"}, {"frequency_cm-1": 785, "symmetry": "Bu (⊥ b)", "relative_intensity": 7, "raman_active": false, "kinetic_energy": "O 97%", "motion": "stretches Cr–O antisymmetrically"}, {"frequency_cm-1": 786, "symmetry": "Au (∥ b)", "relative_intensity": 7, "raman_active": false, "kinetic_energy": "O 97%", "motion": "stretches Cr–O antisymmetrically"}]}, "ground_state": {"method": "r²SCAN+U", "program": "dft", "energy_above_hull_meV_per_atom": 0, "magnetic_order": "antiferromagnetic"}, "notes_on_the_results": {"notes": ["The second strongest line, at 661 cm⁻¹, is 83% as strong as the strongest, so a small error could make them change places.", "The Born charges, as means over directions and each element's atoms, are 1.37 for Cs, 3.32 for Cr and −2.13 for O. A line's dipole needn't follow from the mean Born charges, since their principal values run from 1.10 to 1.77 for Cs and from −4.05 to −1.08 for O."]}, "run_times": {"this_property": ["r²SCAN+U finite-difference Γ-point phonons with their ground state (30 atoms, 24 k-points, spin-polarised): 75 min on 16 vCPUs (Intel Xeon).", "r²SCAN+U single point with Berry-phase polarisation, 46 runs (30 atoms, 36 k-points, spin-polarised): 48 s to 2.2 min each on 16 vCPUs (Intel Xeon), summing to 66 min.", "HSE06 single point (30 atoms, 8 k-points, spin-polarised): 15 min on 16 vCPUs (AMD EPYC).", "HSE06 DFPT permittivity and Born charges with their ground state (30 atoms, 8 k-points, further k-points of its own for the field's response, spin-polarised): 18 min on 32 vCPUs (Intel Xeon).", "Together these used 51 vCPU-hours."]}}